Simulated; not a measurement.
{"formula": "InNbO4", "space_group": "P2/c", "property": "point defect", "of": {"defect": "Mg on In's site"}, "method": {"name": "HSE06 supercell at one k-point, with the atoms relaxed from where r²SCAN left them after a search in PBEsol, and corrected for its size, with r²SCAN's changes of energy in a larger supercell of 240 atoms", "program": "VASP 6.6.1, with our DFT code for the band gap and the permittivities, and pydefect 0.10.1 for the correction", "known_error": "Only two deep acceptors' levels were checked, which were 0.06 and 0.13 eV deeper than measured; it binds localised holes less deeply than our study in r²SCAN, by up to 2 eV in the widest gaps; those tests had no larger supercell and no relaxation in the hybrid."}, "notes": ["Charges from +1 to −1 were calculated, in a supercell of 96 atoms whose images lie 11.3 Å apart. There, at one mean-value k-point, away from Γ, VASP relaxed 20 defect structures with PBEsol, and then, with r²SCAN, the best at each charge that the defect held. A relaxation stops, often at its first step in the second functional, once it is predicted to gain under 4 meV more in the first or 8 meV in the second, and that gain is counted. One that runs out of steps may have up to 50 meV left. The size correction (after Kumagai and Oba) uses a static permittivity of 16 to 26 by axis.", "This Mg has no valence electron left to give once the defect's charge is −1, so at +1 the further holes are on the host's atoms. Only the nearest neighbours are listed, so longer bonds may be left out.", "In such a compound of Nb, HSE06's gap may be too wide as well as too narrow, and the levels' depths err with it.", "The remaining notes are on the crystal's structure and ground state.", "In a wide-gap oxide of Ti, V, Nb, Ta, Mo or W, the gap in r²SCAN is typically 0 to 15% below the measured edge of absorption, by our tests."], "caution": "Some of these results are doubtful; see the notes after them.", "values": {"host_band_gap_eV": 4.87, "stable_charges": [1, -1], "transition_levels": [{"charges": "+1/-1", "above_valence_band_eV": 1.04, "below_conduction_band_eV": 3.84}]}, "structure": {"cell": {"a": 4.858, "b": 5.798, "c": 5.153, "beta": 91.02}, "sites": [["In", "2e", 0, 0.1811, 0.25], ["Nb", "2f", 0.5, 0.6782, 0.25], ["O", "4g", 0.2403, 0.1188, 0.5985], ["O", "4g", 0.2851, 0.3974, 0.0615]], "relaxed_in": "r²SCAN", "starting_structure": "a measured one from the Crystallography Open Database"}, "ground_state": {"method": "r²SCAN", "program": "our DFT code", "energy_above_hull_meV_per_atom": 0, "magnetic_order": "none"}, "notes_on_the_results": {"notes": ["VASP then relaxed the perfect cell and three of the defect's structures in HSE06, on the same lattice. The perfect cell's atoms moved by up to 0.02 Å, which gained 0.12 eV, and the defect's structures were given the same moves beforehand. The valence-band top is the perfect cell's highest level, moved by r²SCAN's step from its k-point to the true top. The gap of 4.87 eV is HSE06's by our DFT code on r²SCAN's structure, plus the 0.07 eV by which relaxing widened it at the cell's k-point.", "With r²SCAN, VASP also relaxed the states that are stable or nearly so in a larger supercell, of 240 atoms whose images lie 15.5 Å apart, and corrected them likewise. That changed their energies by +0.09 eV at +1, −0.01 eV at 0 and −0.02 eV at −1. HSE06 wasn't run in that cell, and its energies at those charges are given the same changes.", "As the Fermi level rises through the gap, the defect's charge goes from +1 to −1. (+1/−1) lies 1.04 eV above the valence-band top and 3.84 eV below the conduction-band bottom. It takes more than one electron at once (negative U), and there the charge 0 lies 0.14 eV higher.", "Counting from the valence-band top, the study from r²SCAN's energies, in HSE06's gap of 4.80 eV on r²SCAN's structure, has (+1/0) at 0.91 eV; (0/−1) at 0.93 eV. That study's energy at a charge of 0 isn't plain r²SCAN's, whose self-interaction tends to spread a carrier. The trapped hole's energy is taken from its orbital, as calculated in the same structure without that carrier.", "At a charge of −1, it has 6 O at 2.10 to 2.18 Å, where In had 6 O at 2.12 to 2.25 Å. At a charge of +1, it has 6 O at 2.01 to 2.23 Å, where In had 6 O at 2.12 to 2.25 Å, and 2 O atoms have moved 0.7 Å off their sites, and two O have formed a bond of 1.47 Å.", "The defect's own relaxation in HSE06 gained 0.03 eV at +1, 0.03 eV at 0 and 0.02 eV at −1. With self-interaction taken out, the study in r²SCAN traps a hole 0.93 eV from the valence-band top, at a charge of 0. Methods can differ by half an eV or more on such a carrier, even on one structure.", "The following capture's numbers are only for information, and aren't settled, since one of its two states isn't counted as stable. At a charge of 0 the defect can capture an electron from the conduction-band bottom, which frees 3.98 eV. The atoms then move, by 2.9 amu^½ Å in mass-weighted distance, and give 1.51 eV to phonons, so the emission peaks at 2.46 eV. Of that relaxation, 0.29 eV is the correction for the cell's size, mostly for the ions' polarisation beyond it. The motion and its forces are only those within the cell. By the forces that set off that motion, the phonons' mean energy is 54 meV, and so the Huang–Rhys factor is 28. That makes the band 0.67 eV wide at half its height in the cold, and 0.76 eV at 300 K. The two states' parabolas cross 1.0 eV up, which is the classical barrier to capture without light. Any error in HSE06's gap passes into these energies. This capture is at the level (0/−1), 0.90 eV above the valence-band top and 3.98 eV below the conduction-band bottom. That isn't among the levels above, since the state at a charge of 0 misses being stable by 0.14 eV where it comes nearest. In that state, with one unpaired electron and 79% of the atoms' spin on one O, it has 6 O at 2.08 to 2.18 Å, where In had 6 O at 2.12 to 2.25 Å."]}, "run_times": {"this_property": ["Our DFT code, r²SCAN single point (12 atoms, 72 k-points): 4 s on 4 vCPUs (AMD EPYC 9R45).", "Our DFT code, HSE06 single point with band energies (12 atoms, 36 k-points, bands at 12 k-points): 70 s on 16 vCPUs (AMD EPYC).", "Our DFT code, r²SCAN single point with band energies (12 atoms, 128 k-points, bands at 4 k-points): 10 s on 4 vCPUs (AMD EPYC).", "Our DFT code, r²SCAN DFPT Γ-point phonons, permittivity and Born charges with their ground state (12 atoms, 72 k-points, further k-points of its own for the field's response): 79 s on 4 vCPUs (Intel Xeon Platinum 8375C).", "pydefect, finite-size charge corrections, 33 runs: 2 to 5 s each on 4 vCPUs, summing to 90 s.", "Its runs, timed or not, include those on the perfect crystal, and the semilocal search for the defect's structures."]}}